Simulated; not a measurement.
{"material": "amorphous BNbO₄ on Si", "family": "amorphous insulators on silicon, germanium and other cubic channels", "design": {"channel": "Si", "host": "B", "guest": "Nb", "share": 0.5, "nitrogen": 0}, "what": "one periodic stack of amorphous BNbO₄ and Si(001), with two interfaces", "formula": "Nb20B20O96Si88", "method": "A stack is periodic, with two abrupt interfaces on Si(001), and has no native oxide, interlayer, hydrogen or fixed charge. The insulator has just enough extra anions to take the electrons of the faces' cut bonds. The insulator was melted and quenched between the faces by the learned potential PET-MAD, with every mass set to 25 u, under restraints that keep the channel whole, its back bonds free of anions, the anions apart and the film unpolarised. Then r²SCAN relaxed it for up to about eight steps at one k-point, with the channel's inner planes held, and lined up the two sides by the potentials at their atoms. The insulator's edges are medians over 6 cells of the glass alone, which PET-MAD quenched and r²SCAN relaxed. They are from PBE0 with 1/ε∞ of exact exchange, in one snapshot of PET-MAD's zero-point and 300 K vibrations. The channel's edges are HSE06's at r²SCAN's lattice, with the valence edge raised as spin–orbit coupling raises r²SCAN's. The code is our DFT code, but for the channel's lattice and spin–orbit shift and the glass's ε∞, which are VASP's.", "check_against_measurements": {"summary": "This method failed its check, against internal photoemission from one group on 12 channels and photoemission from seven groups on silicon. Between channels, a change in the insulator's conduction edge over the channel's valence edge was 0.68 eV off (root mean square), where 0.5 was allowed and predicting no change gives 0.70. A change of insulator was 0.69 eV off for electrons, against 0.64, and 0.87 for holes, against 0.92. Without silica, both were about twice as far off as predicting no change. Against internal photoemission, the conduction edges of insulators other than silica lay 0.5 eV too low on silicon, on average, and 0.5 eV too high on germanium. Barriers for holes were 0.7 eV too high on average, and Al₂O₃'s and HfO₂'s on silicon 0.9 to 2.3 eV too high. Nine of the alloy channels weren't compared, SiGe among them. The channel's gap, which the barrier for electrons subtracts, is unchecked, as are the density, the permittivity and the bonds.", "properties": {}}, "caveats": ["The potential feels no long-range field, and it sets where the ions near the interface end up, and so the interface's dipole. Melting eight pairs again in r²SCAN moved their mean barriers by up to 0.7 eV, and the standard errors leave that out.", "A stack has a gap if r²SCAN gives it over 0.3 eV at its one k-point. The others are averaged in, and the mean is unsound if they are the majority.", "By our own rule, a cell is partly crystallised if its cations' strongest Bragg peak is over half a perfect crystal's. Glassy ones have 0.15 to 0.4 of it, and some lie between.", "The hybrid's gaps of these glasses can miss those of real films by about 2 eV either way. Silica's is 9.9 eV against a measured 8.9 (Afanas'ev and Stesmans, 2000)."], "this_stack": {"electron_barrier_ev": 0.052, "hole_barrier_ev": 4.847, "r2scan_gap_at_one_k_point_ev": 0.062}, "mean_of_all_stacks": {"electron_barrier_ev": 0.544, "hole_barrier_ev": 4.355, "percent_with_a_gap": 50.0}, "partly_crystallised": false, "strongest_bragg_peak_of_the_cations": 0.166, "mean_atom_of_the_channel_faces": {"bonds_to_insulator_anions": 2.0, "bonds_to_insulator_cations": 0.0, "bonds_along_the_face": 0.0, "share_with_under_four_bonds": 0.0}, "largest_force_left_ev_angstrom": 0.078, "quench_ps": 13.8, "structure_from_learned_potential": {"lattice_angstrom": [[10.88, 0.0, 0.0], [0.0, 10.88, 0.0], [0.0, 0.0, 35.435]], "sites_fractional": [["Si", 0.0227, 0.0028, 0.3791], ["Si", 0.2158, 0.2217, 0.3854], ["Si", 0.0146, 0.535, 0.3882], ["Si", 0.2336, 0.7308, 0.3808], ["Si", 0.5189, 0.0139, 0.3779], ["Si", 0.7271, 0.2192, 0.383], ["Si", 0.5283, 0.5168, 0.3859], ["Si", 0.7232, 0.7353, 0.3831], ["Si", 0.1139, 0.3758, 0.3502], ["Si", 0.3671, 0.1265, 0.346], ["Si", 0.1322, 0.8704, 0.3411], ["Si", 0.3785, 0.6161, 0.347], ["Si", 0.6306, 0.3742, 0.3469], ["Si", 0.8742, 0.1171, 0.3456], ["Si", 0.6233, 0.8707, 0.3418], ["Si", 0.8721, 0.6288, 0.3469], ["Si", 0.9967, 0.2506, 0.3085], ["Si", 0.253, 0.0015, 0.3055], ["Si", 0.9969, 0.7482, 0.3066], ["Si", 0.2464, 0.494, 0.3092], ["Si", 0.4983, 0.2521, 0.3084], ["Si", 0.7506, 0.9976, 0.3059], ["Si", 0.4948, 0.7447, 0.3066], ["Si", 0.7525, 0.4999, 0.3079], ["Si", 0.125, 0.125, 0.2687], ["Si", 0.375, 0.375, 0.2687], ["Si", 0.125, 0.625, 0.2687], ["Si", 0.375, 0.875, 0.2687], ["Si", 0.625, 0.125, 0.2687], ["Si", 0.875, 0.375, 0.2687], ["Si", 0.625, 0.625, 0.2687], ["Si", 0.875, 0.875, 0.2687], ["Si", 0.0, 0.0, 0.2303], ["Si", 0.25, 0.25, 0.2303], ["Si", 0.0, 0.5, 0.2303], ["Si", 0.25, 0.75, 0.2303], ["Si", 0.5, 0.0, 0.2303], ["Si", 0.75, 0.25, 0.2303], ["Si", 0.5, 0.5, 0.2303], ["Si", 0.75, 0.75, 0.2303], ["Si", 0.125, 0.375, 0.1919], ["Si", 0.375, 0.125, 0.1919], ["Si", 0.125, 0.875, 0.1919], ["Si", 0.375, 0.625, 0.1919], ["Si", 0.625, 0.375, 0.1919], ["Si", 0.875, 0.125, 0.1919], ["Si", 0.625, 0.875, 0.1919], ["Si", 0.875, 0.625, 0.1919], ["Si", 0.0, 0.25, 0.1535], ["Si", 0.25, 0.0, 0.1535], ["Si", 0.0, 0.75, 0.1535], ["Si", 0.25, 0.5, 0.1535], ["Si", 0.5, 0.25, 0.1535], ["Si", 0.75, 0.0, 0.1535], ["Si", 0.5, 0.75, 0.1535], ["Si", 0.75, 0.5, 0.1535], ["Si", 0.125, 0.125, 0.1151], ["Si", 0.375, 0.375, 0.1151], ["Si", 0.125, 0.625, 0.1151], ["Si", 0.375, 0.875, 0.1151], ["Si", 0.625, 0.125, 0.1151], ["Si", 0.875, 0.375, 0.1151], ["Si", 0.625, 0.625, 0.1151], ["Si", 0.875, 0.875, 0.1151], ["Si", 0.003, 0.0015, 0.0772], ["Si", 0.256, 0.2473, 0.0739], ["Si", 0.0016, 0.5033, 0.0741], ["Si", 0.2433, 0.7523, 0.0773], ["Si", 0.5012, 0.9983, 0.0765], ["Si", 0.7553, 0.2469, 0.0791], ["Si", 0.5032, 0.497, 0.0755], ["Si", 0.747, 0.7464, 0.0755], ["Si", 0.132, 0.3761, 0.0356], ["Si", 0.3912, 0.1242, 0.0344], ["Si", 0.1195, 0.8767, 0.0372], ["Si", 0.3696, 0.6278, 0.0411], ["Si", 0.638, 0.3653, 0.0396], ["Si", 0.8816, 0.1301, 0.0399], ["Si", 0.6157, 0.8665, 0.0371], ["Si", 0.8715, 0.6296, 0.0341], ["Si", 0.9878, 0.2682, 0.9982], ["Si", 0.2736, 0.9769, 0.0012], ["Si", 0.9528, 0.8008, 0.998], ["Si", 0.2499, 0.5153, 0.9982], ["Si", 0.5573, 0.2183, 0.9958], ["Si", 0.7478, 0.0028, 0.0066], ["Si", 0.4651, 0.7592, 0.9974], ["Si", 0.7754, 0.4675, 0.9982], ["B", 0.1308, 0.1235, 0.946], ["Nb", 0.4778, 0.3787, 0.4753], ["O", 0.8497, 0.8178, 0.7687], ["O", 0.3896, 0.1982, 0.6176], ["O", 0.8855, 0.7358, 0.6834], ["O", 0.0456, 0.2047, 0.9598], ["Nb", 0.3309, 0.293, 0.6597], ["B", 0.1939, 0.5489, 0.8517], ["O", 0.9989, 0.1099, 0.7875], ["B", 0.0809, 0.6555, 0.9522], ["B", 0.1321, 0.1555, 0.8738], ["O", 0.2798, 0.3739, 0.7085], ["Nb", 0.0866, 0.3193, 0.5955], ["B", 0.8086, 0.1533, 0.4509], ["O", 0.9687, 0.525, 0.4319], ["O", 0.6665, 0.0934, 0.6892], ["O", 0.4511, 0.3682, 0.773], ["O", 0.9829, 0.9198, 0.4149], ["O", 0.5435, 0.9882, 0.7336], ["Nb", 0.3704, 0.0306, 0.7296], ["O", 0.093, 0.6055, 0.9172], ["O", 0.6185, 0.1829, 0.7491], ["Nb", 0.6344, 0.9954, 0.6463], ["Nb", 0.9549, 0.8029, 0.7283], ["B", 0.7101, 0.7429, 0.5173], ["O", 0.0619, 0.4233, 0.5534], ["O", 0.1441, 0.61, 0.9821], ["O", 0.6236, 0.6287, 0.3948], ["B", 0.815, 0.6737, 0.8619], ["O", 0.6122, 0.1257, 0.3859], ["Nb", 0.5168, 0.4868, 0.9482], ["Nb", 0.6251, 0.3595, 0.7576], ["O", 0.3072, 0.5979, 0.8561], ["O", 0.1881, 0.8975, 0.7846], ["O", 0.7581, 0.8333, 0.5005], ["O", 0.9793, 0.9937, 0.4877], ["O", 0.981, 0.9604, 0.7125], ["O", 0.9061, 0.6664, 0.8881], ["O", 0.8892, 0.1927, 0.4783], ["B", 0.0261, 0.633, 0.8854], ["O", 0.7743, 0.5546, 0.6721], ["Nb", 0.7014, 0.4667, 0.5544], ["O", 0.5159, 0.486, 0.9003], ["O", 0.0983, 0.1811, 0.4889], ["O", 0.2218, 0.5498, 0.7738], ["O", 0.2585, 0.2623, 0.4271], ["B", 0.6143, 0.0886, 0.7251], ["B", 0.3817, 0.6856, 0.8417], ["O", 0.3935, 0.1471, 0.6917], ["O", 0.6663, 0.6504, 0.5335], ["O", 0.1859, 0.4237, 0.8483], ["O", 0.6717, 0.5069, 0.7822], ["B", 0.7966, 0.2716, 0.6112], ["O", 0.6936, 0.5033, 0.9621], ["O", 0.7, 0.7117, 0.8727], ["O", 0.3674, 0.8698, 0.9845], ["B", 0.988, 0.1184, 0.4864], ["O", 0.4663, 0.3927, 0.6551], ["O", 0.6333, 0.5148, 0.6], ["O", 0.2853, 0.0337, 0.4678], ["O", 0.1699, 0.1853, 0.6613], ["O", 0.9615, 0.0751, 0.6479], ["O", 0.6354, 0.7225, 0.7344], ["O", 0.548, 0.8702, 0.6666], ["O", 0.9309, 0.306, 0.6144], ["Nb", 0.2669, 0.7241, 0.7611], ["O", 0.0052, 0.7543, 0.9572], ["O", 0.1094, 0.7301, 0.7366], ["O", 0.6561, 0.1045, 0.9847], ["O", 0.3835, 0.6367, 0.7307], ["B", 0.6027, 0.7258, 0.8483], ["O", 0.8859, 0.3715, 0.985], ["O", 0.0623, 0.2572, 0.8672], ["O", 0.725, 0.3317, 0.6398], ["B", 0.0811, 0.3554, 0.8439], ["O", 0.4929, 0.4583, 0.4271], ["O", 0.1831, 0.0949, 0.8431], ["O", 0.8646, 0.5105, 0.5399], ["O", 0.1743, 0.2755, 0.7757], ["O", 0.4853, 0.717, 0.861], ["B", 0.8547, 0.0522, 0.6309], ["O", 0.5037, 0.6681, 0.9637], ["Nb", 0.0549, 0.1187, 0.6929], ["Nb", 0.2663, 0.2038, 0.4799], ["B", 0.9837, 0.4895, 0.5295], ["B", 0.411, 0.0862, 0.6023], ["O", 0.211, 0.3846, 0.6252], ["B", 0.2534, 0.1255, 0.5632], ["Nb", 0.5049, 0.735, 0.7042], ["O", 0.6235, 0.4098, 0.7103], ["O", 0.3026, 0.1793, 0.5324], ["Nb", 0.7466, 0.667, 0.7802], ["O", 0.7807, 0.1383, 0.6139], ["O", 0.5944, 0.4162, 0.5141], ["O", 0.49, 0.9486, 0.4183], ["O", 0.8498, 0.9075, 0.986], ["O", 0.3514, 0.0927, 0.7783], ["O", 0.6246, 0.7438, 0.8103], ["O", 0.087, 0.618, 0.8519], ["Nb", 0.8788, 0.8796, 0.4568], ["O", 0.1503, 0.1072, 0.9082], ["O", 0.8019, 0.3038, 0.7713], ["Nb", 0.285, 0.3964, 0.7599], ["O", 0.8372, 0.6413, 0.8249], ["O", 0.7926, 0.9388, 0.6334], ["O", 0.2788, 0.7854, 0.4213], ["O", 0.4669, 0.2165, 0.469], ["O", 0.8548, 0.6056, 0.7346], ["O", 0.1295, 0.6296, 0.3908], ["Nb", 0.6336, 0.4671, 0.6544], ["Nb", 0.3725, 0.8917, 0.453], ["O", 0.3542, 0.7362, 0.8069], ["O", 0.5283, 0.3038, 0.96], ["O", 0.5227, 0.0303, 0.6069], ["O", 0.7834, 0.0327, 0.4457], ["O", 0.9974, 0.3797, 0.8159], ["O", 0.1855, 0.067, 0.7284], ["O", 0.3478, 0.8541, 0.723], ["O", 0.1408, 0.1668, 0.5763], ["O", 0.1161, 0.1114, 0.393], ["O", 0.753, 0.3175, 0.5743], ["O", 0.9583, 0.7175, 0.4659], ["O", 0.4434, 0.8135, 0.489], ["O", 0.5327, 0.6245, 0.6672], ["O", 0.0258, 0.531, 0.4959], ["B", 0.9823, 0.5946, 0.4647], ["O", 0.9901, 0.252, 0.7196], ["Nb", 0.1788, 0.0615, 0.7909], ["O", 0.3199, 0.0342, 0.5809], ["Nb", 0.9647, 0.2709, 0.7747], ["O", 0.2004, 0.0502, 0.9683], ["O", 0.7693, 0.7986, 0.4214], ["B", 0.8353, 0.6268, 0.6967], ["O", 0.342, 0.4676, 0.9659], ["O", 0.7679, 0.2454, 0.4266], ["O", 0.3186, 0.3859, 0.4904]]}, "structure_after_r2scan": {"lattice_angstrom": [[10.88, 0.0, 0.0], [0.0, 10.88, 0.0], [0.0, 0.0, 35.435]], "sites_fractional": [["Si", 0.0249, 0.0071, 0.3776], ["Si", 0.2176, 0.2212, 0.3853], ["Si", 0.0166, 0.5389, 0.3869], ["Si", 0.2334, 0.7351, 0.3815], ["Si", 0.5219, 0.018, 0.3789], ["Si", 0.7277, 0.2228, 0.3829], ["Si", 0.5295, 0.5214, 0.3835], ["Si", 0.7232, 0.7372, 0.3825], ["Si", 0.1163, 0.3776, 0.3507], ["Si", 0.369, 0.1271, 0.3465], ["Si", 0.1338, 0.8724, 0.3408], ["Si", 0.3776, 0.6214, 0.347], ["Si", 0.6319, 0.3764, 0.3463], ["Si", 0.8736, 0.1201, 0.3456], ["Si", 0.6235, 0.8742, 0.3422], ["Si", 0.8734, 0.6319, 0.3466], ["Si", 0.9985, 0.2519, 0.3085], ["Si", 0.2549, 0.0028, 0.3054], ["Si", 0.9985, 0.75, 0.3062], ["Si", 0.2475, 0.4961, 0.3092], ["Si", 0.4996, 0.2525, 0.3082], ["Si", 0.7514, 0.9989, 0.3059], ["Si", 0.4961, 0.7472, 0.3065], ["Si", 0.7539, 0.5017, 0.3074], ["Si", 0.125, 0.125, 0.2687], ["Si", 0.375, 0.375, 0.2687], ["Si", 0.125, 0.625, 0.2687], ["Si", 0.375, 0.875, 0.2687], ["Si", 0.625, 0.125, 0.2687], ["Si", 0.875, 0.375, 0.2687], ["Si", 0.625, 0.625, 0.2687], ["Si", 0.875, 0.875, 0.2687], ["Si", 0.0, 0.0, 0.2303], ["Si", 0.25, 0.25, 0.2303], ["Si", 0.0, 0.5, 0.2303], ["Si", 0.25, 0.75, 0.2303], ["Si", 0.5, 0.0, 0.2303], ["Si", 0.75, 0.25, 0.2303], ["Si", 0.5, 0.5, 0.2303], ["Si", 0.75, 0.75, 0.2303], ["Si", 0.125, 0.375, 0.1919], ["Si", 0.375, 0.125, 0.1919], ["Si", 0.125, 0.875, 0.1919], ["Si", 0.375, 0.625, 0.1919], ["Si", 0.625, 0.375, 0.1919], ["Si", 0.875, 0.125, 0.1919], ["Si", 0.625, 0.875, 0.1919], ["Si", 0.875, 0.625, 0.1919], ["Si", 0.0, 0.25, 0.1535], ["Si", 0.25, 0.0, 0.1535], ["Si", 0.0, 0.75, 0.1535], ["Si", 0.25, 0.5, 0.1535], ["Si", 0.5, 0.25, 0.1535], ["Si", 0.75, 0.0, 0.1535], ["Si", 0.5, 0.75, 0.1535], ["Si", 0.75, 0.5, 0.1535], ["Si", 0.125, 0.125, 0.1151], ["Si", 0.375, 0.375, 0.1151], ["Si", 0.125, 0.625, 0.1151], ["Si", 0.375, 0.875, 0.1151], ["Si", 0.625, 0.125, 0.1151], ["Si", 0.875, 0.375, 0.1151], ["Si", 0.625, 0.625, 0.1151], ["Si", 0.875, 0.875, 0.1151], ["Si", 0.0021, 0.0022, 0.078], ["Si", 0.2555, 0.2474, 0.0744], ["Si", 0.001, 0.5036, 0.0745], ["Si", 0.2417, 0.7537, 0.0778], ["Si", 0.4997, 0.9992, 0.0766], ["Si", 0.7523, 0.2494, 0.0799], ["Si", 0.5006, 0.4984, 0.0759], ["Si", 0.7461, 0.7469, 0.0759], ["Si", 0.1299, 0.375, 0.0363], ["Si", 0.3889, 0.1255, 0.0346], ["Si", 0.118, 0.8786, 0.0378], ["Si", 0.3655, 0.6272, 0.0416], ["Si", 0.6341, 0.3672, 0.0404], ["Si", 0.8776, 0.13, 0.042], ["Si", 0.6133, 0.8657, 0.0379], ["Si", 0.87, 0.6291, 0.0348], ["Si", 0.982, 0.2663, 0.0013], ["Si", 0.2718, 0.9777, 0.0021], ["Si", 0.9511, 0.8016, 0.0001], ["Si", 0.246, 0.5144, 0.9991], ["Si", 0.5555, 0.2195, 0.9973], ["Si", 0.7453, 0.0036, 0.0088], ["Si", 0.4625, 0.7591, 0.9992], ["Si", 0.7724, 0.4673, 0.9997], ["B", 0.1171, 0.1134, 0.9481], ["Nb", 0.4793, 0.3893, 0.473], ["O", 0.8578, 0.8413, 0.7657], ["O", 0.3945, 0.1977, 0.6239], ["O", 0.8947, 0.7554, 0.6768], ["O", 0.0376, 0.1951, 0.9639], ["Nb", 0.3277, 0.311, 0.6605], ["B", 0.1982, 0.5845, 0.8521], ["O", 0.9974, 0.1416, 0.7842], ["B", 0.0763, 0.6572, 0.9525], ["B", 0.1263, 0.156, 0.8777], ["O", 0.2726, 0.4265, 0.7012], ["Nb", 0.0808, 0.334, 0.5924], ["B", 0.8195, 0.1601, 0.449], ["O", 0.9638, 0.5277, 0.4303], ["O", 0.6403, 0.1315, 0.6872], ["O", 0.455, 0.3995, 0.766], ["O", 0.9849, 0.9205, 0.413], ["O", 0.5372, 0.0378, 0.7387], ["Nb", 0.3624, 0.0602, 0.7353], ["O", 0.085, 0.6131, 0.9164], ["O", 0.6487, 0.2175, 0.7495], ["Nb", 0.6233, 0.0226, 0.6462], ["Nb", 0.958, 0.8157, 0.7236], ["B", 0.7123, 0.7617, 0.5174], ["O", 0.0642, 0.4424, 0.5519], ["O", 0.139, 0.6049, 0.9814], ["O", 0.625, 0.6306, 0.3953], ["B", 0.8144, 0.7044, 0.8606], ["O", 0.6122, 0.1309, 0.3891], ["Nb", 0.5144, 0.488, 0.9495], ["Nb", 0.6354, 0.3941, 0.7557], ["O", 0.3044, 0.6482, 0.8566], ["O", 0.1509, 0.8916, 0.7864], ["O", 0.761, 0.85, 0.5003], ["O", 0.9854, 0.9934, 0.4864], ["O", 0.9839, 0.9751, 0.7094], ["O", 0.9032, 0.6905, 0.887], ["O", 0.9039, 0.1963, 0.4758], ["B", 0.0221, 0.6512, 0.8849], ["O", 0.7677, 0.5833, 0.6669], ["Nb", 0.7006, 0.4863, 0.5512], ["O", 0.5104, 0.4923, 0.9015], ["O", 0.1102, 0.1753, 0.4892], ["O", 0.2197, 0.5888, 0.7774], ["O", 0.2657, 0.2562, 0.4277], ["B", 0.611, 0.1299, 0.7256], ["B", 0.3827, 0.7288, 0.8409], ["O", 0.3813, 0.1944, 0.7026], ["O", 0.6708, 0.6722, 0.5359], ["O", 0.2043, 0.4597, 0.8501], ["O", 0.6688, 0.5463, 0.7799], ["B", 0.7901, 0.2929, 0.6088], ["O", 0.6917, 0.5032, 0.9633], ["O", 0.7016, 0.7487, 0.8712], ["O", 0.365, 0.8693, 0.9861], ["B", 0.9982, 0.1168, 0.4845], ["O", 0.4669, 0.4089, 0.653], ["O", 0.6279, 0.5334, 0.5975], ["O", 0.3098, 0.0357, 0.4749], ["O", 0.1788, 0.1905, 0.6648], ["O", 0.9521, 0.1103, 0.6492], ["O", 0.6246, 0.756, 0.7338], ["O", 0.5372, 0.9024, 0.6699], ["O", 0.9251, 0.3241, 0.6112], ["Nb", 0.2595, 0.7512, 0.7617], ["O", 0.003, 0.7566, 0.9589], ["O", 0.1128, 0.7451, 0.7299], ["O", 0.6543, 0.1056, 0.9867], ["O", 0.377, 0.6527, 0.731], ["B", 0.6048, 0.7661, 0.8471], ["O", 0.8822, 0.3698, 0.987], ["O", 0.1272, 0.2808, 0.877], ["O", 0.7225, 0.3541, 0.6382], ["B", 0.1171, 0.3699, 0.8502], ["O", 0.4898, 0.4608, 0.4244], ["O", 0.1455, 0.0909, 0.8444], ["O", 0.8655, 0.5201, 0.5364], ["O", 0.1746, 0.3426, 0.7676], ["O", 0.4877, 0.7589, 0.8599], ["B", 0.8461, 0.0799, 0.633], ["O", 0.5016, 0.6685, 0.9654], ["Nb", 0.0525, 0.138, 0.6938], ["Nb", 0.2766, 0.2059, 0.4799], ["B", 0.9855, 0.501, 0.5264], ["B", 0.4089, 0.0962, 0.602], ["O", 0.2054, 0.3873, 0.6242], ["B", 0.2492, 0.1474, 0.5625], ["Nb", 0.4941, 0.7563, 0.7035], ["O", 0.6313, 0.4382, 0.7083], ["O", 0.3027, 0.2121, 0.5349], ["Nb", 0.7445, 0.7048, 0.7785], ["O", 0.7722, 0.159, 0.6131], ["O", 0.5944, 0.4371, 0.5126], ["O", 0.4961, 0.9497, 0.4194], ["O", 0.8489, 0.909, 0.9885], ["O", 0.329, 0.0944, 0.7863], ["O", 0.6278, 0.786, 0.8091], ["O", 0.0853, 0.6432, 0.8517], ["Nb", 0.8818, 0.884, 0.4542], ["O", 0.1136, 0.0913, 0.9096], ["O", 0.824, 0.361, 0.771], ["Nb", 0.2946, 0.4501, 0.7522], ["O", 0.8334, 0.673, 0.8232], ["O", 0.7852, 0.9671, 0.6391], ["O", 0.2787, 0.7949, 0.4216], ["O", 0.4755, 0.2258, 0.4703], ["O", 0.847, 0.6405, 0.7295], ["O", 0.1307, 0.6338, 0.3933], ["Nb", 0.6278, 0.4895, 0.6502], ["Nb", 0.3812, 0.8901, 0.4539], ["O", 0.3569, 0.7759, 0.8054], ["O", 0.5267, 0.3041, 0.9612], ["O", 0.5207, 0.037, 0.6035], ["O", 0.7916, 0.0401, 0.4438], ["O", 0.0226, 0.3668, 0.8244], ["O", 0.177, 0.0837, 0.7336], ["O", 0.3481, 0.8811, 0.726], ["O", 0.1318, 0.1793, 0.575], ["O", 0.1162, 0.1135, 0.3946], ["O", 0.7444, 0.3363, 0.5726], ["O", 0.9589, 0.7218, 0.4644], ["O", 0.4543, 0.8004, 0.487], ["O", 0.5262, 0.6474, 0.6667], ["O", 0.0301, 0.5376, 0.4931], ["B", 0.9823, 0.5998, 0.462], ["O", 0.9935, 0.2733, 0.7185], ["Nb", 0.1549, 0.0569, 0.7927], ["O", 0.3147, 0.0553, 0.5802], ["Nb", 0.982, 0.3098, 0.7749], ["O", 0.2012, 0.0458, 0.9671], ["O", 0.7674, 0.8014, 0.4213], ["B", 0.8318, 0.6538, 0.6907], ["O", 0.3402, 0.4671, 0.9674], ["O", 0.775, 0.2536, 0.426], ["O", 0.3213, 0.3955, 0.4875]]}, "definitions": "The barrier for holes is the channel's valence edge less the insulator's, and that for electrons is the insulator's conduction edge less the channel's. By our own rule, the glass's valence edge passes over one filled level for every 20 anions, which in oxides usually puts it 0.2 to 0.7 eV under the highest, and with nitrogen can put it further. Its conduction edge passes over up to as many empty levels that are spread over fewer than ten atoms.", "run_times": ["r²SCAN and HSE06 on the channel's crystal in our DFT code (8 atoms): 26 s on 16 vCPUs (Intel Xeon).", "melt, quench and vibrations of the glass with PET-MAD, 6 runs (108 atoms): 1,906 to 2,306 s each on 4 vCPUs (AMD EPYC).", "r²SCAN relaxation of the glass in our DFT code, 6 runs (108 atoms): 277 to 721 s each on 16 vCPUs (AMD EPYC, Intel Xeon).", "levels of the glass in our DFT code, once with HSE06 and twice with dielectric-dependent PBE0, 6 runs (108 atoms): 418 to 646 s each on 16 vCPUs (AMD EPYC, Intel Xeon).", "melt and quench of the insulator on the channel with PET-MAD, 10 runs (224 atoms): 628 to 1,388 s each on 16 vCPUs (AMD EPYC, Intel Xeon).", "r²SCAN relaxation of the stack in our DFT code, 10 runs (224 atoms): 188 to 330 s each on 16 vCPUs (Intel Xeon)."]}